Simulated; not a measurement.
{"formula": "Sr3P2", "space_group": "I-42d", "property": "effective masses", "method": {"name": "r²SCAN+rVV10 without spin–orbit coupling or phonons, as the bare bands' conductivity masses, averaged over each edge's carriers at 300 K", "program": "The DFT code and BoltzTraP2 26.3.1"}, "notes": ["A carrier's mass is the harmonic mean over directions.", "The distance to the next band is the least at one k-point, among the states within 0.1 eV of the edge.", "A density-of-states mass gives the effective density of states at 300 K, and can lie under the conductivity mass where a band isn't parabolic.", "Spin–orbit coupling splits a degenerate valence top, and can make the holes' density-of-states mass lighter.", "The calculated cell is nearly 3 copies of a smaller one. That folds the bands, so the next band can be the same one, brought from another wavevector."], "caution": "Some of these results are doubtful; see the notes after them.", "values": {"electron_mass_mₑ": 0.34, "electron_masses_by_direction_mₑ": {"in the ab plane": 0.42, "along c": 0.25}, "electron_density_of_states_mass_mₑ": 0.28, "effective_density_of_conduction_states_at_300_K_per_cm3": 3.8e+18, "distance_to_the_next_conduction_band_eV": 0.59, "hole_mass_mₑ": 0.95, "hole_masses_by_direction_mₑ": {"in the ab plane": 0.72, "along c": 2.5}, "hole_density_of_states_mass_mₑ": 1.4, "effective_density_of_valence_states_at_300_K_per_cm3": 4.4e+19, "distance_to_the_next_valence_band_eV": 0.0}, "structure": {"cell": {"a": 9.299, "c": 27.779}, "sites": [["Sr", "16e", 0.0616, 0.1889, 0.065], ["Sr", "16e", 0.0688, 0.1913, 0.3902], ["Sr", "16e", 0.0818, 0.1624, 0.7313], ["P", "8c", 0, 0, 0.1633], ["P", "8d", 0.379, 0.25, 0.125], ["P", "16e", 0.1469, 0.2393, 0.2875]], "relaxed_in": "r²SCAN+rVV10", "starting_structure": "a calculated one from the Materials Project"}, "ground_state": {"method": "r²SCAN+rVV10", "program": "dft", "energy_above_hull_meV_per_atom": 0, "magnetic_order": "none"}, "notes_on_the_results": {"notes": ["Two bands meet at the valence top, to within 5 meV.", "The gap of these bands, 0.30 eV, is well under HSE06's with spin–orbit coupling, 0.60, so a light band's mass is probably too light.", "The remaining notes are on the crystal's structure and ground state.", "An estimate puts this formula's other structure higher. It rests on a stored DFT result in the DFT code's r²SCAN, shifted by a fit to the scale of the DFT code's r²SCAN+rVV10. Only the shift depends on a structure that a learned potential relaxed.", "In r²SCAN+rVV10, a gap as narrow as this crystal's is often half the real one, or less."], "on_the_method": {"known_error": "These bands' gap is far from HSE06's, which our tests don't cover, and a light band's mass can then be off by a factor of two or more."}}, "run_times": {"this_property": ["r²SCAN+rVV10 single point with band energies, 6 runs (40 atoms, 32 k-points): from 37 s (bands at 12 k-points) to 6.4 min (bands at 320 k-points) on 16 vCPUs (AMD EPYC), summing to 18 min.", "BoltzTraP2, band interpolation and Boltzmann transport (40 atoms, 8 bands, 161 irreducible k-points): 4 s on 4 vCPUs (Intel Xeon).", "Together these used 4.8 vCPU-hours."]}}